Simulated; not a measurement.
{"formula": "Rb2BiNpO6", "space_group": "Fm-3m", "property": "orbital make-up of the electronic states", "method": {"name": "r²SCAN, with Löwdin's projections of the states", "program": "our DFT code", "known_error": "In our tests on 61 crystals, our DFT code and VASP agreed within 0.05 eV on a centre and 1 point on a share nine times in ten, but another choice of orbitals often changes a share by 10 to 60% of itself, and typically moves a centre by 0.1 eV, or by 0.3 for an early metal's d and 0.7 for a metal's p."}, "notes": ["Our DFT code projects the states on free atoms' orbitals, made orthogonal by Löwdin's method, and our own script averages over energy, so counts and shares are approximate.", "A shell's centre is the mean energy of the middle 80% of its filled states, over all its element's atoms, and its marks are the means around their 10% and 90% points. Its count includes its share of the bonds, so a formally empty shell has one too.", "What a shell has below the lowest energy that is counted, as in the 2s bands of N, O and F, is left out, so its count can be short.", "Energies are from the valence-band top, and states are counted down to −12 eV, or −17 for Rb 4p and Bi 6s. A shell may have gaps between its marks, so its centre is a mean and needn't be a level. Weight in a distant band can pull a mark far out, and the centre too.", "In reality the 5f states of Np are much changed by spin–orbit coupling and by correlation, which are left out, so their figures are only a rough guide.", "The shares of the highest filled and the lowest empty state are means over any states that are degenerate with them. Those within 0.3 eV can differ, since a flatter band nearby can outweigh that state.", "The rest of the states lies in shells that aren't named, such as most elements' outer s, or in no orbital, as between the atoms. Most metals' empty p shells aren't projected on, so their neighbours' counts and shares take in part of that weight.", "The d shell of Np is wide enough to take in part of the neighbours' states, so its weight in the filled states can be too high.", "These states are calculated without spin–orbit coupling, which would split Bi 6p and Rb 4p.", "The remaining notes are on the crystal's structure and ground state.", "Where empty 5f levels set the gap, that in r²SCAN can be far narrower than a hybrid functional's, and we haven't tested it against measurement.", "With spin–orbit coupling a gap in r²SCAN is usually too narrow, so it needn't be nearer the real one than the gap without."], "structure": {"cell": {"a": 8.726}, "sites": [["Rb", "8c", 0.25, 0.25, 0.25], ["Bi", "4a", 0, 0, 0], ["Np", "4b", 0.5, 0.5, 0.5], ["O", "24e", 0.2682, 0, 0]], "relaxed_in": "r²SCAN", "starting_structure": "a calculated one from the Alexandria database"}, "values": {"filled_shells": {"Rb 4p": {"electrons_per_atom": 5.9, "centre_eV": -9.26, "lower_mark_eV": -9.4, "upper_mark_eV": -9.0}, "Bi 6s": {"electrons_per_atom": 1.8, "centre_eV": -8.16, "lower_mark_eV": -11.2, "upper_mark_eV": -0.7}, "Bi 6p": {"electrons_per_atom": 1.2, "centre_eV": -3.82, "lower_mark_eV": -5.0, "upper_mark_eV": -1.7}, "Np 6d": {"electrons_per_atom": 1.8, "centre_eV": -3.36, "lower_mark_eV": -5.7, "upper_mark_eV": -2.8}, "Np 5f": {"electrons_per_atom": 3.5, "centre_eV": -2.32, "lower_mark_eV": -3.3, "upper_mark_eV": -0.4}, "O 2p": {"electrons_per_atom": 4.7, "centre_eV": -2.23, "lower_mark_eV": -4.1, "upper_mark_eV": -0.7}}, "shares_within_0.3_eV_of_the_valence_band_top_percent": {"O 2p": 56, "Np 5f": 23, "Bi 6s": 11, "Np 6d": 1, "the rest": 9}, "shares_within_0.3_eV_of_the_conduction_band_bottom_percent": {"Np 5f": 100}, "shares_of_the_highest_filled_state_percent": {"O 2p": 53, "Np 5f": 25, "Bi 6s": 12, "the rest": 9}, "shares_of_the_lowest_empty_state_percent": {"Np 5f": 100}}, "ground_state": {"method": "r²SCAN", "program": "our DFT code", "energy_above_hull_meV_per_atom": 31, "magnetic_order": "none"}, "notes_on_the_results": {"notes": ["The highest energy at which Rb 4p holds most of the states is −9.05 eV, with no empty range between that and the next filled states."]}, "run_times": {"this_property": ["Our DFT code, r²SCAN single point with density of states (10 atoms, 6×6×6 k-mesh, 11×11×11 k-mesh for the density of states): 4 s on 16 vCPUs (AMD EPYC)."]}}